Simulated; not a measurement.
{"formula": "NdCo4B4", "space_group": "P4_2/n", "property": "a calculation that gave no result", "of": {"calculation": "a metal's optical spectrum", "settings": {"wavelength": 633, "thickness": 10, "windows": true}}, "method": {"name": "a metal's optical spectrum, for the crystal as relaxed in r²SCAN", "program": "our DFT code"}, "notes": ["The remaining notes are on the crystal's structure and ground state.", "Nd is calculated as trivalent, with its 4f electrons held in the core, so their moment and levels are left out. Its PAW file is pslibrary's, regenerated with an added f projector that was set by agreement with VASP."], "caution": "The crystal's structure or ground state is in some doubt; see the notes after the results.", "structure": {"origin_choice": 2, "cell": {"a": 7.038, "c": 3.764}, "sites": [["Nd", "2a", 0.25, 0.25, 0.25], ["Co", "8g", 0.1085, 0.6355, 0.1451], ["B", "8g", 0.0463, 0.9121, 0.1477]], "relaxed_in": "r²SCAN", "starting_structure": "a measured one from the Crystallography Open Database"}, "ground_state": {"method": "r²SCAN", "program": "our DFT code", "energy_above_hull_meV_per_atom": 0, "magnetic_order_without_4f_moments": "antiferromagnetic", "kind_of_order_is_decided_in_this_method": false}, "notes_on_the_results": {"notes": ["It was stopped before it finished.", "The remaining notes are on the crystal's structure and ground state.", "Learned potentials relaxed some other structures of this formula and put them higher, and DFT didn't calculate them, so one may still be lower.", "The magnetic order is undecided, since the lowest states are too close to rank with confidence. DFT often gives a metal weak moments, outside its 4f shells, that the real one lacks, so this one's may not be real."]}, "run_times": {"this_calculation": ["Our DFT code, r²SCAN single point with independent-particle optics, unfinished (36 atoms, 256 k-points, 224 empty bands, spin-polarised): 13 h on 16 vCPUs (AMD EPYC)."]}}